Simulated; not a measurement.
{"formula": "FeSi", "space_group": "P2_13", "property": "sound speeds, the Debye temperature, and rough estimates of the thermal conductivity", "method": {"name": "Christoffel's equation for sound, starting from the crystal as relaxed in r²SCAN", "program": "dft", "run_in": "r²SCAN", "by_quantity": ["Debye temperature, longitudinal speed of sound, transverse speed of sound: r²SCAN, from the elastic constants"], "in_general": "The elastic constants, from strained cells in the ground state's own method, give the speeds and the Debye temperature. Cahill's model gives the conductivity of a glass, and Slack's formula a rough one for the crystal, with no scattering calculated and the anharmonicity guessed from Poisson's ratio. In our test on 51 measured crystals, with r²SCAN's elastic constants, Slack's was typically off by a factor of 2.6, either way. The ground state's own program gives the stresses. Our own scripts fit the elastic constants to them, and apply the published formulas."}, "values": {"longitudinal_sound_speed_of_a_polycrystal_in_km/s": 7.7, "shear_sound_speed_of_a_polycrystal_in_km/s": 4.6, "Debye_mean_of_the_sound_speeds_in_km/s": 5.09, "highest_sound_speed_in_any_direction_in_km/s": 7.76, "lowest_sound_speed_in_any_direction_in_km/s": 4.49, "acoustic_impedance_of_a_polycrystal_in_MRayl": 48.9, "Debye_temperature_from_the_elastic_constants_in_K": 682, "least_lattice_thermal_conductivity_at_300_K_by_Cahill's_model_in_W/(m_K)": 1.44, "lattice_thermal_conductivity_at_300_K_by_Slack's_formula_in_W/(m_K)": null}, "structure": {"cell": {"a": 4.445}, "sites": [["Fe", "4a", 0.1109, 0.1109, 0.1109], ["Si", "4a", 0.4052, 0.4052, 0.4052]], "relaxed_in": "r²SCAN", "starting_structure": "a calculated one from the Materials Project"}, "notes_on_the_results": {"notes": ["Sound, from the elastic constants by the DFT code's r²SCAN: in a polycrystal 7.70 km/s lengthwise and 4.60 in shear, from a bulk modulus of 197 GPa, a shear modulus of 134 GPa and a density of 6.35 g/cm³. Its acoustic impedance is 48.9 MRayl.", "The three waves' speeds in km/s are 7.61, 4.67 and 4.67 along a. Over all directions they range from 4.49 to 7.76.", "Debye temperature: 682 K, from a mean speed of 5.09 km/s, which is over the single crystal's directions and weights the slowest waves most.", "Cahill's model gives 1.44 W/(m K) at 300 K for the conductivity that its lattice would have as a glass, which is roughly the least that it could have.", "In r²SCAN it is a metal, whose electrons carry and scatter heat, so Slack's estimate is left out."]}, "run_times": {"this_calculation": ["r²SCAN relaxation in a fixed cell for the elastic constants, 9 runs (16 atoms, 864 k-points, spin-polarised): from 4.2 min (4 steps) to 15 min (5 steps) on 16 vCPUs, summing to 82 min."]}}